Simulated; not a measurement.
{"formula": "Sr2ScGaO5", "space_group": "Ima2", "property": "point defect", "of": {"defect": "Si on Ga's site"}, "method": {"name": "HSE06 supercell at one k-point, with the atoms held where r²SCAN left them after a search in PBEsol, and corrected for its size", "program": "VASP 6.6.1, with our DFT code for the band gap and the permittivities, and pydefect 0.10.1 for the correction"}, "notes": ["Charges from +1 to −1 were calculated, in a supercell of 90 atoms whose images lie 11.8 Å apart. There, at one mean-value k-point, away from Γ, VASP relaxed twelve defect structures with PBEsol, and then, with r²SCAN, the best at each charge that the defect held. A relaxation stops, often at its first step in the second functional, once it is predicted to gain under 4 meV more in the first or 8 meV in the second, and that gain is counted. One that runs out of steps may have up to 50 meV left. The size correction (after Kumagai and Oba) uses a static permittivity of 12 to 21 by axis.", "Only the nearest neighbours are listed, so longer bonds may be left out.", "The remaining notes are on the crystal's structure and ground state.", "The gap in r²SCAN is typically 20 to 30% too narrow, by our tests."], "caution": "Some of these results are doubtful; see the notes after them.", "values": {"host_band_gap_eV": 4.5, "stable_charges": [1, -1], "transition_levels": [{"charges": "+1/-1", "above_valence_band_eV": 3.88, "below_conduction_band_eV": 0.62}]}, "structure": {"cell": {"a": 15.112, "b": 5.925, "c": 5.697}, "sites": [["Sr", "8c", 0.1116, 0.0205, 0], ["Sc", "4a", 0, 0, 0.4937], ["Ga", "4b", 0.25, 0.5722, 0.0238], ["O", "4b", 0.25, 0.6592, 0.3447], ["O", "8c", 0.012, 0.7465, 0.2459], ["O", "8c", 0.1441, 0.0663, 0.4721]], "relaxed_in": "r²SCAN", "starting_structure": "a calculated one from the Materials Project"}, "ground_state": {"method": "r²SCAN", "program": "our DFT code", "energy_above_hull_meV_per_atom": 0, "magnetic_order": "none"}, "notes_on_the_results": {"notes": ["VASP then ran HSE06 on three of the defect's structures and on the perfect cell, with the atoms held. Those are the states that were stable in r²SCAN or might become so, and the hybrid hasn't tested any other charge. The valence-band top is the perfect cell's highest level, moved by r²SCAN's step from its k-point to the true top, and the gap of 4.5 eV is HSE06's by our DFT code.", "As the Fermi level rises through the gap, the defect's charge goes from +1 to −1. (+1/−1) lies 3.88 eV above the valence-band top and 0.62 eV below the conduction-band bottom. It takes more than one electron at once (negative U), and there the charge 0 lies 0.59 eV higher by a hydrogen-like estimate.", "Counting from the valence-band top, the study from r²SCAN's energies, in the same gap, has (+1/−1) at 3.83 eV. Not all of that study's levels are settled.", "At a charge of +1, it has 4 O at 1.62 to 1.68 Å, where Ga had 4 O at 1.82 to 1.90 Å. At a charge of −1, it has 4 O at 1.63 to 1.67 Å, where Ga had 4 O at 1.82 to 1.90 Å, and one Ga atom has moved 1.1 Å off its site.", "HSE06 often makes so wide a gap too narrow, by a few tenths of an eV or, in the widest, by over 2 eV, so levels may lie further from one edge or both than is given, and one just inside the true gap may be missed."], "on_the_method": {"known_error": "Twenty donors' levels were 0.13 eV from measured ones on average, but the eight deeper than 0.1 eV were 0.3 off and the worst 1.2."}}, "run_times": {"this_property": ["Our DFT code, r²SCAN single point (18 atoms, 32 k-points): 11 s on 4 vCPUs (AMD EPYC).", "Our DFT code, HSE06 single point (18 atoms, 32 k-points): 54 s on 16 vCPUs (AMD EPYC).", "Our DFT code, r²SCAN single point with band energies (18 atoms, 75 k-points, bands at 4 k-points): 16 s on 4 vCPUs (AMD EPYC).", "Our DFT code, r²SCAN DFPT Γ-point phonons, permittivity and Born charges with their ground state (18 atoms, 32 k-points, further k-points of its own for the field's response): 6.7 min on 4 vCPUs (AMD EPYC 7R43).", "pydefect, finite-size charge corrections, 16 runs: 2 to 3 s each on 4 vCPUs, summing to 37 s.", "Its runs, timed or not, include those on the perfect crystal, and the semilocal search for the defect's structures."]}}